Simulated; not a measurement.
{"formula": "Nd2CuScS5", "space_group": "Cmc2_1", "property": "band gap", "method": {"name": "HSE06, without phonons or spin–orbit coupling", "program": "our DFT code", "known_error": "In our tests on 80 compounds of Cu or Ag, HSE06 missed the measured gap by 0.35 eV on average, and was usually too narrow."}, "notes": ["HSE06's band edges were sought on its k-mesh, at points where the ground state's bands lie at or near their edges, and where its own levels pointed to a narrower gap. So a place that symmetry doesn't fix is usually taken from those bands, and is only rough.", "Real 4f levels can lie within the gap, and absorb light below it.", "Coordinates of k are in the reciprocal axes of the conventional cell.", "The remaining notes are on the crystal's structure and ground state.", "Nd is calculated as trivalent, with its 4f electrons held in the core, so their moment and levels are left out. Its PAW file is pslibrary's, regenerated with an added f projector that was set by agreement with VASP."], "structure": {"cell": {"a": 3.861, "b": 16.559, "c": 11.51}, "sites": [["Nd", "4a", 0, 0.1098, 0], ["Nd", "4a", 0, 0.1261, 0.3782], ["Cu", "4a", 0, 0.4375, 0.2345], ["Sc", "4a", 0, 0.1944, 0.676], ["S", "4a", 0, 0.0484, 0.6306], ["S", "4a", 0, 0.2875, 0.0233], ["S", "4a", 0, 0.3091, 0.3305], ["S", "4a", 0, 0.3528, 0.6851], ["S", "4a", 0, 0.4984, 0.9075]], "relaxed_in": "r²SCAN", "starting_structure": "a calculated one from the Alexandria database"}, "values": {"band_gap_eV": 0.95, "gap_type": "indirect", "valence_top_at": "Γ", "conduction_bottom_at": "zone-boundary point k = (0, 1, 0)", "least_direct_gap_eV": 1.07, "least_direct_gap_at": "near k = (0, 0.67, 0)"}, "ground_state": {"method": "r²SCAN", "program": "our DFT code", "energy_above_hull_meV_per_atom": 4, "band_gap_eV": 0.49, "magnetic_order_without_4f_moments": "none"}, "run_times": {"this_property": ["Our DFT code, HSE06 single point with band energies (18 atoms, 81 k-points, bands at 3 k-points): 4.2 min on 32 vCPUs (Intel Xeon).", "Our DFT code, HSE06 single point (18 atoms, 81 k-points): 2.6 min on 32 vCPUs (Intel Xeon).", "Together these used 3.7 vCPU-hours."]}}